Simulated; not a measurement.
{"formula": "Sr2Au2Bi", "space_group": "Immm", "property": "electric field gradients and quadrupole couplings", "method": {"name": "r²SCAN+rVV10", "program": "our DFT code", "known_error": "These runs use's own PAW data, which differ from the ground state's."}, "notes": ["Spin–orbit coupling is left out, which can move the gradients at and beside Au and Bi. In our tests it moved some heavy elements' by next to nothing, and Bi's in Bi₂Se₃ by over half."], "caution": "Some of these results are doubtful; see the notes after them.", "structure": {"cell": {"a": 4.745, "b": 6.776, "c": 8.718}, "sites": [["Sr", "4i", 0, 0, 0.2899], ["Au", "4g", 0, 0.2976, 0], ["Bi", "2b", 0, 0.5, 0.5]], "relaxed_in": "r²SCAN+rVV10", "starting_structure": "a calculated one from the Alexandria database"}, "values": {"sites": {"Sr": {"Vzz_1e21_V_per_m2": 3.47, "asymmetry": 0.16, "isotope": "87Sr", "quadrupole_coupling_size_MHz": 25.6, "highest_NQR_line_MHz": 4.26}, "Au": {"Vzz_1e21_V_per_m2": 34.8, "asymmetry": 0.49, "isotope": "197Au", "quadrupole_coupling_size_MHz": 461, "highest_NQR_line_MHz": 239}, "Bi": {"Vzz_1e21_V_per_m2": -46.7, "asymmetry": 0.24, "Vzz_axis": "along c", "isotope": "209Bi", "quadrupole_coupling_size_MHz": 477, "highest_NQR_line_MHz": 79.1}}}, "ground_state": {"method": "r²SCAN+rVV10", "program": "our DFT code", "energy_above_hull_meV_per_atom": 69, "magnetic_order": "none"}, "repeats": [{"of": "a calculation of field gradients", "report": ["Electric field gradients at Bi, by VASP in r²SCAN+rVV10, for the crystal at rest. Vzz is the tensor's principal value of largest size, in 10²¹ V/m², and η its asymmetry. C_Q is the size of eQVzz/h, for ²⁰⁹Bi, which has spin 9/2 and Q = −422 mb. Every atom is held where it was in our DFT code's calculation of the field gradients.", "Bi: Vzz = −44.9 along c and η = 0.25, so ²⁰⁹Bi has C_Q = 458 MHz and its highest NQR line at 75.9 MHz.", "Vzz at other sites: Sr +3.68, Au +34.9.", "Spin–orbit coupling is left out, which can move the gradients at and beside Au and Bi.", "The number of sites follows from the structure, which the repeat holds, so it isn't checked.", "In our repeats of about 150 crystals, VASP's gradients of over 10²¹ V/m² at Os to Hg differed in size from those of our DFT code by a median 19%, and were the larger four times in five."]}], "notes_on_the_results": {"notes": ["The gradients are for atoms at rest. Vzz is the tensor's principal value of largest size. A coupling is the size of eQVzz/h, for the isotope's tabulated quadrupole moment Q (Stone, IAEA, INDC(NDS)-0833, 2021, and for Bi arXiv:2503.19488).", "By Löwdin's projections in our DFT code, Bi's p orbital along the axis of Vzz holds 1.35 electrons, and the two across it 1.18 each on average. These counts move charge from anions to cations, so they compare only between sites with like neighbours, and to about 0.03 electron. In our tests an imbalance of under 0.2 electron followed the gradient poorly.", "The gradient at Au is less sure than the known error says. Those of linear gold(I) were 11 to 38% too small, and those of square-planar gold(III) up to 1.9 mm/s off, most of all where the measured one is near zero.", "At Sr and Au, a coarser mesh of k-points may change the gradient by up to a quarter, or by 0.04 × 10²¹ V/m² where it is small.", "The remaining notes are on the crystal's structure and ground state.", "Another structure of this formula, one from OQMD in space group Cmmm, lies 57 meV per atom below the crystal."]}, "run_times": {"this_property": ["Our DFT code, r²SCAN+rVV10 single point with electric field gradients (5 atoms, 2,880 k-points): 84 s on 4 vCPUs (Intel Xeon).", "Our DFT code, r²SCAN+rVV10 single point with electric field gradients on a coarser k-mesh as a check (5 atoms, 1,440 k-points): 39 s on 4 vCPUs (Intel Xeon).", "Our DFT code, r²SCAN+rVV10 single point (5 atoms, 648 k-points): 23 s on 4 vCPUs (AMD EPYC).", "Together these used 9.7 vCPU-minutes."]}}